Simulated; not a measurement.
{"formula": "CuMg2V2O8", "space_group": "P2_1/c", "property": "relaxed structure and formation energy", "method": {"name": "r²SCAN", "program": "dft", "known_error": "On oxides and halides in our tests, it missed measured formation enthalpies by 0.07 eV per atom and volumes by 1% on average. Its competing phases and elements may have used any of our builds. Put on one zero, their energies agreed within 0.13 meV per atom in nine of ten, but about one magnetic run in fifty ended in another state."}, "notes": ["A learned potential took the relaxation's first steps, and DFT finished it. No distortion of lower symmetry was looked for, except any that an order of spins or orbitals brings, so the crystal may be unstable against one.", "The hull is built from a list of measured and predicted phases of these elements, in the same method. Most of those were relaxed by a learned potential and then loosely by DFT, which in a few left the potential's cell as it was.", "In our tests the cohesive energies of 22 transition metals missed by 0.4 eV per atom on average, and a compound carries its elements' errors in proportion.", "A label such as O1 counts that element's sites, in the structure's order.", "The formation energy is relative to fcc Cu, hcp Mg, bcc V and O₂ molecules.", "Our list of phases has no other structure of this formula, so none was compared.", "r²SCAN can choose the wrong magnetic order, or give one to a crystal that really has none."], "caution": "Some of these results are doubtful; see the notes after them.", "values": {"formation_energy_eV_per_atom": -2.465, "energy_above_hull_meV_per_atom": 8, "cohesive_energy_eV_per_atom": 5.49, "band_gap_eV": 1.38, "gap_is_direct": false, "least_direct_gap_eV": 1.42, "density_g_per_cm3": 3.95, "volume_Å3_per_atom": 11.05, "magnetic_order": "ferromagnetic", "kind_of_order_is_decided_in_this_method": false, "net_moment_μB_per_formula_unit": 1.0, "dimensions_of_bonding": 3, "is_polar": false, "nearest_neighbours_Å": {"V–O": 1.66, "Cu–O": 1.94, "Mg–O": 2.02}, "neighbours": {"Cu": "6 O (2 at 1.94, 2 at 1.99 and 2 at 2.38 Å) [CuO₆ octahedron, uneven bonds, angles 77 to 103°]", "Mg": "6 O at 2.02 to 2.22 Å [MgO₆ octahedron, angles 83 to 99°]", "V": "4 O at 1.66 to 1.81 Å [VO₄ tetrahedron]", "O1": "1 V at 1.81 Å, 1 Cu at 1.94 Å and 2 Mg at 2.12 and 2.22 Å", "O2": "1 V at 1.72 Å, 1 Cu at 1.99 Å and 1 Mg at 2.07 Å", "O3": "1 V at 1.66 Å, 1 Mg at 2.08 Å and 1 Cu at 2.38 Å", "O4": "1 V at 1.71 Å and 2 Mg at 2.02 and 2.04 Å"}, "shortest_distances_of_other_pairs_Å": {"Cu–Mg": 2.96, "Mg–Mg": 3.08, "Mg–V": 3.33, "Cu–V": 3.35, "V–V": 3.46}, "lowest_mixture_of_other_formulas": [{"formula": "Mg2V2O7", "space_group": "P2_1/c", "share_of_atoms": 0.846, "formation_energy_eV_per_atom": -2.782, "structure_is_from": "the Materials Project"}, {"formula": "CuO", "space_group": "C2/c", "share_of_atoms": 0.154, "formation_energy_eV_per_atom": -0.771, "structure_is_from": "the Materials Project"}], "energy_above_that_mixture_meV_per_atom": 8}, "structure": {"cell": {"a": 6.388, "b": 8.12, "c": 6.162, "beta": 115.99}, "sites": [["Cu", "2a", 0, 0, 0], ["Mg", "4e", 0.2709, 0.2492, 0.3836], ["V", "4e", 0.2425, 0.6248, 0.1375], ["O", "4e", 0.0059, 0.2385, 0.0019], ["O", "4e", 0.225, 0.5025, 0.3571], ["O", "4e", 0.2461, 0.5029, 0.923], ["O", "4e", 0.4999, 0.2295, 0.2402]], "relaxed_in": "r²SCAN", "before_relaxation": {"source": "a calculated one from the Materials Project", "space_group": "P2_1/c", "cell": {"a": 6.474, "b": 8.213, "c": 6.251, "beta": 115.95}, "sites": [["Cu", "2a", 0, 0, 0], ["Mg", "4e", 0.2704, 0.2497, 0.383], ["V", "4e", 0.2427, 0.6261, 0.1352], ["O", "4e", 0.0086, 0.2373, 0.0016], ["O", "4e", 0.2257, 0.5028, 0.3557], ["O", "4e", 0.2455, 0.5031, 0.9189], ["O", "4e", 0.4975, 0.2302, 0.2402]]}}, "notes_on_the_results": {"notes": ["Through its 6 O, Cu shares edges with 4 Mg, and corners with 6 V. Through its 6 O, Mg shares edges with 2 Cu and 2 Mg, and corners with 6 V. Through its 4 O, V shares corners with 3 Cu and 6 Mg.", "The relaxed crystal is itself among the listed phases, one from the Materials Project, and the Materials Project or the COD lists a sample in its space group.", "The magnetic order is undecided, since the lowest states are too close to rank with confidence.", "The band gap is indirect, from a point near k = (0.4, 0.22, −0.5) to the zone-boundary point k = (0.5, 0, 0). Both edges of the gap belong to the minority spin. The least direct gap within one spin lies at a point near k = (0.4, 0, −0.23). Here k is in the reciprocal axes of the conventional cell.", "Without a U, the gap in r²SCAN of a compound with moments on an open d shell can be several times too narrow."]}, "run_times": {"relaxation_and_ground_state": ["The learned potential PET-OMat, first guess at the structure, which DFT may not use (26 atoms): 9 s on 4 vCPUs (Intel Xeon).", "r²SCAN single point, 15 runs (spin-polarised): from 7 s (26 atoms, 40 k-points, light settings) to 33 s (52 atoms, 72 k-points) on 16 vCPUs (AMD EPYC), summing to 4.5 min.", "r²SCAN single point (26 atoms, 45 k-points, light settings): 10 s on 4 vCPUs (AMD EPYC).", "r²SCAN relaxation (26 atoms, 45 k-points, spin-polarised, 6 steps): 13 s on 16 vCPUs (AMD EPYC).", "r²SCAN single point with band energies, 3 runs (26 atoms, 144 k-points, spin-polarised): from 21 s (bands at 10 k-points) to 33 s (bands at 40 k-points) on 16 vCPUs (AMD EPYC), summing to 81 s.", "Together these used 98 vCPU-minutes."]}}